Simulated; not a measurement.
{"formula": "ScAg2Sn", "space_group": "Pmmn", "property": "plasma frequency and Fermi velocity", "method": {"name": "r²SCAN", "program": "The DFT code and BoltzTraP2 26.3.1", "known_error": "In our tests on 28 metals, its plasma frequencies missed the measured ones by 13% in the median and were mostly too high, most of all in the magnets Fe and FeSn, at 1.7 and 2.6 times the measured."}, "notes": ["BoltzTraP2 interpolated the bands from 225 irreducible k-points. The sums over the Fermi surface are at 300 K, without spin–orbit coupling. The plasma frequency is Drude's, unscreened. All electrons are taken to have one mean free path λ, which isn't calculated. Correlations that make electrons heavier are left out."], "structure": {"origin_choice": 2, "cell": {"a": 4.678, "b": 5.942, "c": 5.798}, "sites": [["Sc", "2a", 0.25, 0.25, 0.1151], ["Ag", "4e", 0.25, 0.5101, 0.653], ["Sn", "2b", 0.25, 0.75, 0.2136]], "relaxed_in": "r²SCAN", "starting_structure": "a calculated one from the Alexandria database"}, "values": {"plasma_frequency_eV": 3.53, "rms_fermi_velocity_1e5_m_per_s": 5.0, "resistivity_times_mean_free_path_1e-16_ohm_m2": 21.1, "lowest_plasma_frequency_eV": 2.8, "highest_plasma_frequency_eV": 4.63, "resistivity_times_mean_free_path_along_best_axis_1e-16_ohm_m2": 13.6, "resistivity_times_mean_free_path_along_worst_axis_1e-16_ohm_m2": 29.7}, "ground_state": {"method": "r²SCAN", "program": "dft", "energy_above_hull_meV_per_atom": 84, "magnetic_order": "none"}, "notes_on_the_results": {"notes": ["The plasma frequency is 4.63 eV along c, 2.82 along b and 2.80 along a, with a root mean square of 3.53. On their own k-mesh, these sums have 0.38 states per eV and atom at the Fermi level.", "The resistivity times λ is 13.6 × 10⁻¹⁶ Ω m² along c, 28.5 along a and 29.7 along b, with a harmonic mean of 21.1."]}, "run_times": {"this_property": ["r²SCAN single point with band energies (8 atoms, 300 k-points, bands at 96 k-points): 45 s on 4 vCPUs (Intel Xeon).", "r²SCAN single point with band energies, 2 runs (8 atoms, 300 k-points): 9 s (bands at 225 k-points) and 21 s (bands at 320 k-points) on 16 vCPUs (Intel Xeon).", "BoltzTraP2, band interpolation and Boltzmann transport, 2 runs (8 atoms): 5 s (5 bands, 96 irreducible k-points) and 6 s (6 bands, 225 irreducible k-points) on 4 vCPUs (AMD EPYC).", "Together these used 12 vCPU-minutes."]}}